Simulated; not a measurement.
{"formula": "TiNiSn", "space_group": "F-43m", "property": "the cohesive energy", "method": {"name": "diffusion Monte Carlo on cohesion, starting from the crystal as relaxed in r²SCAN", "program": "QMCPACK 4.4.0; Quantum ESPRESSO 7.5", "as_run": ["QMCPACK calculated the energy by diffusion Monte Carlo, with the nodes of LDA's orbitals, for the structure that r²SCAN relaxed, and moved no atom."], "by_quantity": ["cohesive energy: diffusion Monte Carlo"], "in_general": "Fixed-node diffusion Monte Carlo on LDA's orbitals with ccECP pseudopotentials, extrapolated from two supercells and two time steps, without vibrations or spin–orbit coupling. In our tests this set-up missed twelve simple crystals' measurements without zero-point energy (Goldzak et al., 2022) by 0.05 eV per atom on average and 0.12 at most. r²SCAN's average was 0.06. This set-up missed some compounds of Ti or later groups' metals by up to 0.8. Quantum ESPRESSO gives the crystal's orbitals and size corrections, and QMCPACK its energy. The free atoms are QMCPACK's on PySCF's orbitals, or PySCF's alone for H, Li, Be, Na and Mg. Our own scripts extrapolate the energies.", "caveats": ["In our tests, compounds of Ti were bound too weakly, by up to 0.8 eV for each such atom, so the cohesive energy of TiNiSn may be up to 0.27 eV per atom too low, beyond its error.", "In our tests, compounds of Ga, Ge, In, Sn, Pb and Bi, whose pseudopotentials have the outer d shell in the core, were bound from 0.5 eV too strongly to 1.2 too weakly for each such atom, so the cohesive energy of TiNiSn may be off by up to 0.40 eV per atom, beyond its error.", "Spin–orbit coupling, which is left out, lowers the free atoms by about 0.14 eV per atom, by measured or calculated levels, so the cohesive energy of TiNiSn is too high by up to about that much, here and in a functional alike.", "The error is that of the walks' statistics and of the extrapolation from two supercells to an endless crystal, with an allowance for the fixed nodes and the pseudopotentials. That allowance, 0.06 eV per atom, mostly cancels between two forms of one formula. But a run scatters by about 0.02, or about its statistical error where that is larger, and such scatter doesn't cancel."]}, "notes": ["QMCPACK calculated the energy by diffusion Monte Carlo, with the nodes of LDA's orbitals, for the structure that r²SCAN relaxed, and moved no atom.", "The error is that of the walks' statistics and of the extrapolation from two supercells to an endless crystal, with an allowance for the fixed nodes and the pseudopotentials. That allowance, 0.06 eV per atom, mostly cancels between two forms of one formula. But a run scatters by about 0.02, or about its statistical error where that is larger, and such scatter doesn't cancel. The statistical error is a chosen aim, which longer walks would lower."], "caution": "Some of these results are doubtful; see the notes after them.", "structure": {"cell": {"a": 5.905}, "sites": [["Ti", "4a", 0, 0, 0], ["Ni", "4c", 0.25, 0.25, 0.25], ["Sn", "4b", 0.5, 0.5, 0.5]], "relaxed_in": "r²SCAN", "starting_structure": "a calculated one from the Materials Project"}, "values": {"cohesive_energy_by_diffusion_Monte_Carlo_in_eV_per_atom": 4.18, "correction_by_diffusion_Monte_Carlo_to_the_cohesive_energy_in_eV_per_atom": null}, "notes_on_the_results": {"notes": ["Cohesive energy by diffusion Monte Carlo: 4.18 ± 0.09 eV per atom, from free atoms with the same pseudopotentials, without zero-point motion.", "r²SCAN itself gives 4.78 eV per atom. The difference, −0.60, doesn't count as a correction, since this set-up may have a larger error for such a compound.", "The walks were in supercells of 6 and 24 atoms at a time step of 0.025 Ha⁻¹, and in the smaller at 0.05 too. Their cohesive energies were first corrected in LDA, by −0.240 and +0.003 eV per atom for their k-points, and by −1.290 and −0.322 for their size, after Kwee, Zhang and Krakauer (2008). The extrapolation to an endless crystal then changes the larger's by −0.033, and that to no time step by −0.005. The walks' statistics alone give an error of 0.045. In our tests, compounds of Ti were bound too weakly, by up to 0.8 eV for each such atom, so the cohesive energy of TiNiSn may be up to 0.27 eV per atom too low, beyond its error. In our tests, compounds of V, Cr and Fe were bound too weakly, by up to 2.4 eV for each such atom, and some compounds of Ni may be too, so the cohesive energy of TiNiSn may be up to 0.80 eV per atom too low, beyond its error. In our tests, compounds of Ga, Ge, In, Sn, Pb and Bi, whose pseudopotentials have the outer d shell in the core, were bound from 0.5 eV too strongly to 1.2 too weakly for each such atom, so the cohesive energy of TiNiSn may be off by up to 0.40 eV per atom, beyond its error. Spin–orbit coupling, which is left out, lowers the free atoms by about 0.14 eV per atom, by measured or calculated levels, so the cohesive energy of TiNiSn is too high by up to about that much, here and in a functional alike."], "on_the_method": {"caveats": ["In our tests, compounds of V, Cr and Fe were bound too weakly, by up to 2.4 eV for each such atom, and some compounds of Ni may be too, so the cohesive energy of TiNiSn may be up to 0.80 eV per atom too low, beyond its error."], "uncertainty_of_the_calculation": {"cohesive energy": "0.09 eV per atom"}}}, "run_times": {"this_calculation": ["Quantum ESPRESSO, LDA ground states without and with the KZK finite-size correction (3 atoms, 288 k-points, 500 Ry cutoff): 17 min on 16 vCPUs (AMD EPYC)."]}}